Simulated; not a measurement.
{"material": "amorphous SiO₂/largely crystalline HfO₂ with an oxide layer of 75% Ti and 25% Eu", "family": "dipole layers between amorphous silica and largely crystalline hafnia", "design": {"dopant": "Eu", "codopant": "Ti", "share": 75}, "added_cations_1e14_per_cm2": {"Eu": 1.81, "Ti": 5.44}, "method": "Learned potentials made this structure. NEP89 quenched the two films, and PET-MAD relaxed them, and then, with every mass set to 25 u, melted the middle of the stack at 5000 K, held it at 3200 K for 4.5 ps, cooled it to 1400 K in 9 ps and then to 100 K, and relaxed it. r²SCAN in VASP at 420 eV (PAW, Γ point, dipole correction) then relaxed it for up to 12 steps, towards 0.12 eV/Å. Atoms tagged 0 stayed where the potentials put them, and those tagged 2 moved as one body. A threshold shift is the vacuum step of a blank, which is the same stack with a layer of HfO₂, less this stack's. The learned potential is poor for open 4f shells, so it melted Y in place of Eu, and only the DFT relaxation tells the two apart. There Eu is trivalent, with its 4f electrons held in the core, so their levels are left out of the gap. Our DFT code has no PAW file of Eu, Gd or Yb with 4f in the core, so VASP calculated these cells. The undoped ones are our DFT code's.", "check_against_measurements": "This method missed its check: for six elements, differences between mean shifts were 0.32 V off, where 0.25 was allowed and predicting no change gives 0.44. That supports a large change's direction, and not its size. The other quantities are unchecked. No measured shift was compared for Eu. Measured with Ti alone, in other stacks: about +0.25 V for 1 nm of its oxide (Maeng et al., Applied Physics Letters 96, 082905, 2010).", "limits": "There is no silicon channel, gate metal or fixed charge, and the layer was put at the interface by hand. The potentials have no explicit long-range electrostatics. PET-MAD's energies favour large dipoles more than r²SCAN's do, so it probably exaggerates differences between layers. The slab's free faces can set its gap. The melt's height is fixed by an assumed volume for each oxide, which the added thickness mostly repeats.", "note": "This is one small glass. Its step scatters from glass to glass by 0.6 to 1.2 V, depending on the layer, so only the mean of many is a prediction. A state's shares are of its weight inside VASP's PAW spheres, and another division would give other shares.", "zero_of_the_shifts": "The blank only adds HfO₂ to HfO₂, which should shift nothing, yet its vacuum step lies 0.26 ± 0.05 V from that of the stack with no layer, for an unknown cause. So the zero of these shifts is unsure by about that much, and those from the blank were mostly more negative than the measured ones. This layer's mean shift is negative from the blank and positive from the stack with no layer, so the calculation doesn't show which way it moves a threshold.", "threshold_shift_of_all_cells_V": {"mean": -0.197, "standard_error": 0.057, "cells": 125, "mean_from_the_stack_with_no_layer": 0.061}, "r2SCAN": {"vacuum_step_hafnia_less_silica_eV": -1.49, "slab_gap_eV": 2.966, "highest_filled_state_shares": {"O": 0.94, "Si": 0.0, "Hf": 0.02, "Ti": 0.01, "Eu": 0.02}, "lowest_empty_state_shares": {"O": 0.08, "Si": 0.0, "Hf": 0.03, "Ti": 0.88, "Eu": 0.01}, "threshold_shift_V": 0.108, "largest_force_left_eV_per_angstrom": 1.925, "dopants": {"Eu": {"effective_coordination_number": 6.26, "oxygen_bond_angstrom": 2.383, "share_of_its_oxygens_on_Si": 0.29, "share_of_its_oxygens_on_Hf": 0.5}, "Ti": {"effective_coordination_number": 4.49, "oxygen_bond_angstrom": 1.9, "share_of_its_oxygens_on_Si": 0.22, "share_of_its_oxygens_on_Hf": 0.61}}, "Si_O_Si_bridges": 44, "oxygens_on_one_Si": 8, "O_O_bonds": 0}, "structure_from_the_learned_potentials": {"cell_angstrom": [10.5, 10.5, 29.0], "elements": "O O O O O O O O Si O Si O O O Si O Si O O Si O Si O O Si Si Si O O O Si O O O Si O Si O O O Si O O O O O O O O Si Si Si Si O Si O O O O Si O O Si O Si O Si O O O Si Si Hf O O Hf Hf O O O O Hf O O O O O Hf O Hf O O O O Hf O O Hf O Hf O Hf O O O O O O Hf O O O O Hf Hf Hf O Hf O O Hf O O O Hf O Hf O O O Hf Hf O O Hf O Hf O O O Hf O Hf O Ti O Eu O O O O O O Ti O Ti O Ti O Eu Ti O Ti O O O O", "tags": "00101010110110110010100000011110010101010110100010100010111100111010101121212222121221211112112121121212221122221211212211212212212211211112121111111111111111111111111", "positions_angstrom": [[5.346, 7.885, 5.682], [6.791, 5.822, 6.082], [9.99, 0.025, 12.525], [0.037, 2.566, 6.898], [6.494, 6.718, 12.247], [3.437, 4.273, 8.317], [8.478, 5.21, 13.019], [1.665, 0.792, 5.93], [3.66, 9.096, 11.354], [6.399, 9.976, 10.529], [1.586, 2.216, 6.692], [7.518, 5.159, 10.3], [10.402, 8.24, 11.233], [2.336, 8.826, 7.428], [7.517, 0.402, 9.799], [1.754, 3.569, 10.082], [7.77, 0.373, 6.53], [4.191, 5.452, 6.058], [6.441, 3.874, 12.17], [1.474, 7.513, 7.904], [5.276, 1.482, 12.121], [8.383, 5.905, 6.352], [7.542, 0.557, 8.126], [5.347, 9.317, 7.878], [9.937, 8.491, 6.142], [5.214, 8.133, 8.993], [2.143, 9.734, 6.067], [2.334, 3.922, 14.709], [4.99, 8.706, 12.298], [3.93, 8.614, 9.85], [9.344, 9.439, 11.506], [5.153, 6.782, 8.077], [8.458, 3.424, 8.217], [3.114, 2.831, 12.343], [2.932, 2.97, 9.132], [3.204, 0.145, 11.525], [5.375, 6.476, 6.48], [7.994, 8.757, 12.128], [8.534, 5.994, 7.977], [2.443, 8.162, 11.882], [9.028, 3.075, 6.719], [7.224, 1.673, 13.474], [9.935, 4.667, 9.974], [8.937, 9.77, 6.231], [1.195, 5.888, 11.511], [9.098, 7.178, 5.605], [3.725, 9.862, 5.626], [1.899, 6.135, 7.125], [8.972, 10.216, 10.133], [8.52, 4.809, 9.087], [6.538, 8.334, 11.478], [2.922, 4.879, 6.886], [5.168, 9.394, 6.25], [10.449, 7.977, 7.596], [6.345, 0.857, 14.602], [0.84, 8.941, 5.363], [6.374, 7.659, 9.995], [1.632, 1.608, 13.894], [6.329, 9.727, 14.385], [1.864, 3.138, 13.332], [6.382, 10.398, 5.816], [2.355, 1.893, 8.078], [1.264, 7.418, 11.031], [4.017, 2.19, 9.998], [6.68, 2.274, 12.042], [8.192, 1.866, 6.022], [3.842, 1.649, 11.516], [2.261, 3.598, 6.094], [1.634, 7.309, 9.47], [8.988, 4.465, 5.867], [0.699, 4.441, 10.953], [7.242, 5.3, 11.923], [3.908, 2.437, 23.212], [8.343, 6.916, 15.432], [2.619, 4.19, 23.582], [5.436, 7.732, 18.201], [1.243, 4.189, 22.112], [0.121, 9.439, 21.816], [7.9, 5.932, 21.622], [7.895, 9.434, 21.621], [6.747, 0.705, 19.958], [3.905, 9.437, 23.213], [9.523, 1.946, 14.659], [5.374, 5.938, 21.814], [5.059, 7.687, 23.633], [9.265, 4.103, 19.51], [2.647, 9.437, 21.63], [4.685, 8.314, 14.57], [6.496, 2.57, 18.065], [0.05, 4.202, 17.869], [9.476, 9.402, 17.77], [7.865, 7.686, 23.574], [4.296, 9.49, 17.996], [1.777, 5.283, 17.601], [1.242, 7.69, 22.114], [9.257, 2.301, 17.636], [2.614, 0.687, 23.584], [2.96, 9.421, 19.55], [6.548, 5.806, 18.07], [3.911, 5.937, 23.21], [9.264, 0.731, 19.627], [6.494, 4.189, 22.107], [4.069, 0.659, 19.937], [10.306, 7.69, 23.637], [5.061, 4.188, 23.635], [2.617, 7.69, 23.586], [4.126, 4.18, 19.338], [1.606, 4.226, 19.99], [9.154, 9.437, 23.205], [2.651, 5.941, 21.629], [0.123, 2.44, 21.816], [5.37, 9.44, 21.817], [6.78, 4.191, 19.986], [9.155, 2.438, 23.206], [5.394, 0.668, 18.4], [0.289, 0.721, 18.201], [5.057, 0.689, 23.637], [2.793, 2.451, 19.502], [7.864, 0.69, 23.57], [10.304, 0.688, 23.634], [0.142, 7.74, 18.291], [9.208, 7.761, 19.799], [7.866, 4.191, 23.583], [6.722, 7.688, 19.89], [6.487, 0.689, 22.105], [7.897, 2.446, 21.622], [8.151, 9.474, 19.517], [0.126, 5.94, 21.821], [10.308, 4.187, 23.636], [1.504, 0.717, 19.905], [1.24, 0.689, 22.112], [9.155, 5.936, 23.208], [1.326, 2.525, 18.041], [3.878, 1.884, 17.823], [6.489, 7.689, 22.104], [4.432, 4.128, 16.535], [2.838, 5.88, 19.41], [1.477, 7.523, 19.824], [4.007, 7.654, 19.763], [2.649, 2.435, 21.63], [8.081, 5.924, 19.511], [5.371, 2.44, 21.816], [8.036, 2.479, 19.501], [9.578, 6.046, 18.044], [5.538, 4.214, 18.116], [0.971, 7.577, 16.438], [3.032, 2.004, 15.812], [6.832, 9.492, 17.966], [4.892, 1.354, 15.044], [1.532, 9.468, 18.048], [10.303, 9.471, 14.962], [3.071, 9.306, 15.107], [7.39, 3.988, 15.47], [8.603, 5.29, 14.872], [9.841, 4.269, 15.967], [8.438, 2.584, 15.926], [7.385, 0.948, 15.914], [0.064, 0.617, 14.138], [0.623, 3.659, 12.417], [7.896, 8.994, 15.9], [3.204, 5.422, 16.135], [3.946, 6.382, 17.644], [1.433, 9.228, 15.964], [5.78, 7.941, 16.154], [7.451, 1.853, 10.653], [1.131, 0.643, 16.245], [3.745, 6.548, 14.869]]}, "structure_after_r2SCAN": {"cell_angstrom": [10.5, 10.5, 29.0], "elements": "O O O O O O O O Si O Si O O O Si O Si O O Si O Si O O Si Si Si O O O Si O O O Si O Si O O O Si O O O O O O O O Si Si Si Si O Si O O O O Si O O Si O Si O Si O O O Si Si Hf O O Hf Hf O O O O Hf O O O O O Hf O Hf O O O O Hf O O Hf O Hf O Hf O O O O O O Hf O O O O Hf Hf Hf O Hf O O Hf O O O Hf O Hf O O O Hf Hf O O Hf O Hf O O O Hf O Hf O Ti O Eu O O O O O O Ti O Ti O Ti O Eu Ti O Ti O O O O", "tags": "00101010110110110010100000011110010101010110100010100010111100111010101121212222121221211112112121121212221122221211212211212212212211211112121111111111111111111111111", "positions_angstrom": [[5.346, 7.885, 5.682], [6.791, 5.822, 6.082], [10.127, -0.226, 12.402], [0.037, 2.566, 6.898], [6.419, 6.33, 12.494], [3.437, 4.273, 8.317], [8.691, 4.973, 12.823], [1.665, 0.792, 5.93], [3.694, 9.038, 11.38], [6.532, 10.121, 10.441], [1.586, 2.216, 6.692], [7.481, 5.074, 10.306], [10.463, 8.07, 11.058], [2.336, 8.826, 7.428], [7.738, 0.462, 9.73], [1.742, 3.507, 10.086], [7.77, 0.373, 6.53], [4.191, 5.452, 6.058], [6.607, 3.618, 12.259], [1.474, 7.513, 7.904], [5.406, 1.381, 11.895], [8.383, 5.905, 6.352], [7.542, 0.557, 8.126], [5.347, 9.317, 7.878], [9.937, 8.491, 6.142], [5.214, 8.133, 8.993], [2.143, 9.734, 6.067], [2.344, 3.657, 14.637], [5.144, 8.676, 12.131], [3.954, 8.607, 9.856], [9.476, 9.283, 11.341], [5.153, 6.782, 8.077], [8.458, 3.424, 8.217], [3.158, 2.666, 12.365], [2.932, 2.97, 9.132], [3.259, 0.084, 11.529], [5.375, 6.476, 6.48], [8.089, 8.548, 11.868], [8.534, 5.994, 7.977], [2.478, 8.094, 11.874], [9.028, 3.075, 6.719], [7.366, 1.183, 13.324], [9.939, 4.662, 9.963], [8.937, 9.77, 6.231], [1.264, 5.786, 11.493], [9.098, 7.178, 5.605], [3.725, 9.862, 5.626], [1.899, 6.135, 7.125], [9.105, 10.115, 9.992], [8.52, 4.809, 9.087], [6.595, 8.735, 11.222], [2.922, 4.879, 6.886], [5.168, 9.394, 6.25], [10.449, 7.977, 7.596], [6.473, 0.17, 14.312], [0.84, 8.941, 5.363], [6.421, 7.708, 9.99], [1.515, 1.407, 13.804], [6.799, 9.088, 14.049], [1.826, 2.905, 13.272], [6.382, 10.398, 5.816], [2.355, 1.893, 8.078], [1.352, 7.303, 10.995], [4.033, 2.181, 9.96], [6.839, 2.047, 12.036], [8.192, 1.866, 6.022], [3.918, 1.58, 11.453], [2.261, 3.598, 6.094], [1.736, 7.248, 9.439], [8.988, 4.465, 5.867], [0.687, 4.373, 10.949], [7.304, 5.063, 11.955], [4.59, 1.585, 22.68], [9.154, 6.174, 15.358], [3.301, 3.338, 23.05], [6.093, 6.908, 17.659], [1.925, 3.337, 21.58], [0.802, 8.587, 21.283], [8.582, 5.08, 21.089], [8.577, 8.582, 21.089], [7.409, -0.072, 19.341], [4.587, 8.585, 22.68], [9.44, 0.428, 14.97], [6.056, 5.086, 21.282], [5.741, 6.835, 23.101], [9.955, 3.279, 19.136], [3.328, 8.585, 21.097], [5.415, 7.366, 14.017], [7.544, 2.047, 17.428], [0.657, 3.329, 17.517], [10.235, 8.51, 17.263], [8.546, 6.834, 23.041], [5.029, 8.71, 17.447], [2.196, 4.674, 17.375], [1.924, 6.838, 21.582], [9.991, 1.439, 17.315], [3.296, -0.165, 23.052], [3.662, 8.629, 19.011], [7.002, 4.936, 17.597], [4.592, 5.085, 22.678], [9.963, -0.205, 19.174], [7.176, 3.336, 21.575], [4.693, -0.117, 19.28], [10.987, 6.838, 23.105], [5.743, 3.336, 23.102], [3.298, 6.838, 23.053], [4.744, 3.46, 18.822], [2.255, 3.325, 19.509], [9.835, 8.585, 22.673], [3.332, 5.089, 21.096], [0.805, 1.587, 21.284], [6.051, 8.587, 21.285], [7.454, 3.321, 19.533], [9.837, 1.586, 22.673], [6.178, -0.167, 17.724], [0.953, -0.186, 17.738], [5.738, -0.164, 23.104], [3.558, 1.634, 18.995], [8.545, -0.162, 23.038], [10.985, -0.164, 23.102], [0.852, 6.74, 17.716], [9.903, 6.86, 19.225], [8.548, 3.338, 23.05], [7.403, 6.817, 19.369], [7.168, -0.163, 21.572], [8.579, 1.594, 21.09], [8.886, 8.557, 18.999], [0.808, 5.088, 21.289], [10.99, 3.334, 23.104], [2.178, -0.124, 19.383], [1.922, -0.163, 21.58], [9.837, 5.084, 22.676], [2.115, 1.678, 17.521], [4.915, 1.417, 17.336], [7.171, 6.837, 21.572], [4.724, 3.558, 15.999], [3.472, 5.128, 18.961], [2.11, 6.713, 19.341], [4.703, 6.891, 19.286], [3.33, 1.583, 21.098], [8.633, 5.048, 18.987], [6.053, 1.587, 21.284], [8.772, 1.634, 19.057], [10.143, 5.123, 17.551], [5.976, 3.347, 17.414], [1.875, 6.622, 15.85], [3.4, 1.587, 15.457], [7.58, 8.575, 17.45], [4.919, 0.557, 14.346], [2.246, 8.582, 17.51], [10.986, 8.568, 14.431], [3.697, 8.437, 14.527], [7.75, 3.354, 15.132], [9.077, 4.573, 14.609], [10.158, 3.273, 15.629], [8.603, 1.904, 15.904], [7.097, 0.32, 15.84], [0.401, -0.089, 14.093], [0.615, 3.545, 12.391], [8.566, 8.318, 15.38], [3.463, 5.004, 15.677], [4.401, 5.792, 17.154], [2.17, 8.381, 15.402], [6.481, 7.042, 15.623], [7.73, 1.817, 10.657], [1.733, -0.191, 15.744], [4.231, 5.813, 14.328]]}, "run_times": ["melt and quench of 2 cells with the learned potential PET-MAD, 64 runs (167 atoms): 2,162 to 5,588 s each on 4 vCPUs (AMD EPYC, Intel Xeon).", "r²SCAN relaxation in VASP, 128 runs (167 atoms): 905 to 18,581 s each on 16 vCPUs (AMD EPYC, Intel Xeon).", "HSE06 single point in VASP, 4 runs (167 atoms): 1,545 to 2,309 s each on 16 vCPUs (AMD EPYC)."]}